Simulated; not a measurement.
{"formula": "CaY5", "space_group": "Cm", "property": "Bader charges", "method": {"name": "r²SCAN, with Bader's analysis of the density", "program": "our DFT code", "known_error": "In our tests on over 100 crystals, our DFT code's and VASP's mean charges of an element differed by 0.01 e in the median, and by about 0.3 e at most, in perchlorates, where our DFT code's match a calculation with all the electrons."}, "notes": ["Sites are numbered by element in the order of the structure's list, and are given only where an element's atoms differ by 0.05 e or more.", "A Bader charge is not an oxidation state: in a salt it's usually smaller, and in an alloy it also counts how the atoms share the space.", "Our own script averages the atoms' charges, and gives any maximum of the density on a bond between two like atoms of a non-metal or metalloid to those atoms.", "Electrons between the atoms, as in an electride, count as an atom's unless the density has a maximum there.", "The remaining notes are on the crystal's structure and ground state.", "r²SCAN can give a metal moments that are too large, or that the real one lacks, and can choose the wrong order."], "values": {"mean_charges_e": {"Ca": 1.06, "Y": -0.17}, "charges_of_unlike_sites_e": {"Y1": -0.16, "Y2": -0.09, "Y3": -0.28, "Y4": -0.04, "Y5": -0.27}, "mean_basin_volumes_Å3": {"Ca": 18.7, "Y": 37.2}, "electrons_outside_the_atoms_per_formula_unit": 0.23}, "structure": {"cell": {"a": 13.437, "b": 3.665, "c": 8.693, "beta": 104.65}, "sites": [["Ca", "2a", 0, 0, 0], ["Y", "2a", 0.0582, 0, 0.6062], ["Y", "2a", 0.3312, 0, 0.6642], ["Y", "2a", 0.3876, 0, 0.2827], ["Y", "2a", 0.6687, 0, 0.3364], ["Y", "2a", 0.7249, 0, 0.9411]], "relaxed_in": "r²SCAN", "starting_structure": "a calculated one from the Alexandria database"}, "ground_state": {"method": "r²SCAN", "program": "our DFT code", "energy_above_hull_meV_per_atom": 40, "magnetic_order": "antiferromagnetic"}, "notes_on_the_results": {"notes": ["The density has maxima away from the nuclei, whose 0.23 electrons per formula unit belong to no atom."]}, "run_times": {"this_property": ["Our DFT code, r²SCAN single point with Bader charges (12 atoms, 240 k-points, spin-polarised): 1.9 min on 16 vCPUs (AMD EPYC)."]}}